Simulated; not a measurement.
{"material": "Al(001) on Al₂O₃(0001) (corundum structure)", "family": "metal films on oxides and halides", "design": {"metal": "Al(001)", "substrate": "Al2O3(0001)"}, "interface": "Al(001) on Al₂O₃(0001) (corundum structure)", "metal_structure": "fcc", "model": "A clean film on a clean face, at 0 K. It is strained to a common cell with at least six of its atoms to a layer, and never to a smaller one or a multiple of that, even where the two lattices match, so it usually meets the face at many different sites. The work of adhesion is the work to part them, or twice the metal's surface energy if that is less. The contact angle follows from it by the Young–Dupré equation.", "method": "r²SCAN+rVV10 with PAW at 450 eV, in the DFT code. The learned potential PET-MAD searched for the face's reconstruction and the film's placing, and DFT relaxed the lowest that it found, with the ceramic's lower half held and the film's outer layers rigid. There is no dipole correction. Each material's crystal and surface energy, and an insulator's band edges, were calculated once beforehand, and aren't among this design's timed runs.", "check_against_measurements": {"summary": "The work of adhesion was compared with published wetting, mostly read at second hand (Harding 1970, Ogino 1973, Li 1992, Gladkikh 2015, and others). Nearly all is of liquid drops, whose works were divided by 0.78, the median ratio of the liquids' measured tensions to the calculated surface energies. On 46 pairs, changes were 0.73 J/m² off, against 0.84 for predicting none, but changes of substrate alone were no better than predicting none, and Fe, Co and Ni on silica came out about 1 J/m² too low. So the least change is supported only for a change of metal. A single contact angle, fitted to all pairs, does better, at 0.60. Pairs that reacted in the laboratory were left out, though some are allowed here, such as Ti on MgO. The angle was not scored, and the height and the barrier are unchecked. Three pairs that were found later, on Y₂O₃ and BaTiO₃, were missed by 0.4 to 0.6 J/m², and leave those figures nearly as they are. Only 16 of the listed crystals were compared, so the rest are unchecked, as are films of Sb, Bi and compounds.", "properties": {"work of adhesion": {"bar": "missed, with an error in a change of 0.73 J/m² where at most 0.45 was allowed, and 73% of signs right where 80% were needed", "least_change_taken_as_resolved": "0.8 J/m²"}}, "failed": {"a work of adhesion's change between two substrates": "an error in a change of 0.68 J/m², against a bar of 0.45 and 0.60 for predicting no change"}}, "work_of_adhesion_J_per_m2": 0.91, "work_to_part_J_per_m2": 0.91, "work_to_part_before_sides_relax_J_per_m2": 2.08, "work_to_part_by_PET_MAD_J_per_m2": 0.57, "given_back_as_sides_relax_J_per_m2": {"film": 0.42, "ceramic": 0.75}, "contact_angle_degrees": 104, "metal_surface_energy_J_per_m2": 1.2, "ceramic_surface_energy_mean_of_both_faces_J_per_m2": 2.13, "first_layer_above_highest_ceramic_atom_angstrom": 2.1, "first_layer_to_nearest_ceramic_atom": {"Al–Al": {"least_angstrom": 2.64, "mean_angstrom": 2.82, "film_atoms": 12, "film_atoms_near_the_least": 10, "near_means_within_angstrom": 0.35}, "Al–O": {"least_angstrom": 1.88, "mean_angstrom": 2.84, "film_atoms": 12, "film_atoms_near_the_least": 4, "near_means_within_angstrom": 0.35}}, "in_the_top_angstrom_of_a_cell_of_the_bare_face": "1 Al and 3 O", "area_angstrom2": 97.8, "film_principal_strains": [0.0316, -0.0073], "angle_as_laid_between_film_shortest_in_plane_bond_and_face_shortest_repeat_degrees": 13.9, "k_mesh": [3, 2, 1], "electron_barrier_with_HSE06_edges_eV": 4.56, "ceramic_HSE06_gap_on_its_mesh_eV": 8.16, "barrier_range_over_the_middle_atoms_eV": 0.5, "barrier_definition": "The bulk's HSE06 conduction edge, lined up on the electrostatic potential at the slab's middle atoms, less the slab's r²SCAN+rVV10 Fermi level. The range is the span of those atoms' line-ups. That span is between single sites of a thin, relaxed slab, and isn't the mean's error. In 173 test designs the innermost atoms alone moved the mean by at most about 0.25 eV.", "bulk_HSE06_and_r2SCAN_edges_seconds_on_16_CPUs": 27, "structure_relaxed_by_PET_MAD": {"cell_angstrom": [[0.0, 8.231, 0.0], [-11.88, 4.115, 0.0], [0.0, 0.0, 26.61]], "elements": ["Al", "Al", "Al", "Al", "Al", "O", "O", "O", "O", "O", "O", "O", "O", "O", "O", "O", "O", "O", "O", "O", "Al", "Al", "Al", "Al", "Al", "Al", "Al", "Al", "Al", "Al", "O", "O", "O", "O", "O", "O", "O", "O", "O", "O", "O", "O", "O", "O", "O", "Al", "Al", "Al", "Al", "Al", "Al", "Al", "Al", "Al", "Al", "O", "O", "O", "O", "O", "O", "O", "O", "O", "O", "O", "O", "O", "O", "O", "Al", "Al", "Al", "Al", "Al", "Al", "Al", "Al", "Al", "Al", "O", "O", "O", "O", "O", "O", "O", "O", "O", "O", "O", "O", "O", "O", "O", "Al", "Al", "Al", "Al", "Al", "Al", "Al", "Al", "Al", "Al", "Al", "Al", "Al", "Al", "Al", "Al", "Al", "Al", "Al", "Al", "Al", "Al", "Al", "Al", "Al", "Al", "Al", "Al", "Al", "Al", "Al", "Al", "Al", "Al", "Al", "Al", "Al", "Al", "Al", "Al", "Al", "Al", "Al", "Al", "Al", "Al", "Al", "Al", "Al", "Al", "Al", "Al", "Al"], "positions_angstrom": [[-7.13, 6.857, 5.5], [-9.506, 10.972, 5.5], [-0.002, 2.741, 5.5], [-2.378, 6.857, 5.5], [-4.754, 2.741, 5.5], [-3.252, 5.422, 5.658], [-5.628, 9.538, 5.658], [-8.004, 5.422, 5.658], [-10.38, 9.538, 5.658], [-0.876, 1.307, 5.658], [-5.45, 6.817, 5.659], [-7.826, 10.933, 5.659], [-10.203, 6.817, 5.659], [-0.698, 6.817, 5.659], [-3.074, 2.702, 5.659], [-5.559, 4.216, 5.658], [-7.935, 8.332, 5.658], [-10.311, 4.216, 5.658], [-0.807, 4.216, 5.658], [-3.183, 8.332, 5.658], [-7.13, 4.114, 6.536], [-9.506, 8.229, 6.536], [-0.002, 8.229, 6.536], [-2.378, 4.114, 6.536], [-4.754, 8.229, 6.536], [-4.754, 5.486, 6.803], [-7.13, 9.601, 6.803], [-9.506, 5.486, 6.803], [-0.002, 5.486, 6.803], [-2.378, 1.37, 6.803], [-3.855, 4.111, 7.804], [-6.231, 8.226, 7.804], [-8.607, 4.111, 7.804], [-10.983, 8.226, 7.804], [-1.479, 8.226, 7.804], [-8.763, 6.952, 7.804], [-11.139, 11.067, 7.804], [-1.635, 2.836, 7.804], [-4.011, 6.952, 7.804], [-6.387, 2.836, 7.804], [-6.394, 5.396, 7.804], [-8.77, 9.512, 7.804], [-11.146, 5.396, 7.804], [-1.641, 5.396, 7.804], [-4.017, 9.512, 7.804], [-7.128, 6.859, 8.661], [-9.504, 10.974, 8.661], [0.0, 2.744, 8.661], [-2.376, 6.859, 8.661], [-4.752, 2.744, 8.661], [-7.131, 4.108, 9.144], [-9.501, 8.244, 9.141], [0.018, -0.001, 9.145], [-2.384, 4.113, 9.142], [-4.761, 8.231, 9.147], [-5.631, 6.838, 9.988], [-8.045, 10.991, 10.013], [-10.412, 6.868, 9.96], [-0.889, 6.862, 9.992], [-3.276, 2.706, 10.009], [-7.855, 8.135, 9.959], [-10.23, 4.017, 10.06], [-0.74, 4.02, 9.962], [-3.147, 8.142, 10.058], [-5.47, 4.003, 9.954], [-7.876, 5.567, 9.99], [-10.266, 9.737, 10.006], [-0.719, 1.476, 9.95], [-3.127, 5.615, 10.002], [-5.46, 9.694, 10.022], [-4.776, 5.434, 10.916], [-7.137, 9.605, 10.981], [-9.511, 5.542, 10.935], [-0.026, 5.455, 10.928], [-2.298, 1.378, 10.914], [-7.132, 6.845, 11.237], [-9.488, 10.977, 11.284], [0.019, 2.765, 11.24], [-2.357, 6.869, 11.264], [-4.75, 2.746, 11.262], [-6.227, 5.538, 12.088], [-8.649, 9.641, 12.125], [-10.989, 5.547, 12.088], [-1.486, 5.55, 12.1], [-3.917, 1.489, 12.438], [-3.997, 4.175, 12.078], [-6.433, 8.268, 12.065], [-8.768, 4.142, 12.344], [-11.155, 8.306, 12.085], [-1.662, 8.303, 12.075], [-3.882, 6.772, 12.397], [-6.331, 2.662, 12.097], [-8.708, 6.76, 12.095], [-11.059, 10.927, 12.379], [-1.569, 2.637, 12.079], [-6.987, 4.122, 12.733], [-9.498, 8.208, 12.623], [-0.064, 8.368, 12.711], [-2.326, 4.11, 12.592], [-4.862, 8.234, 12.696], [-11.523, 14.055, 15.14], [-9.293, 12.593, 14.156], [-7.707, 10.329, 15.077], [-17.251, 16.338, 15.143], [-15.444, 14.16, 14.308], [-13.478, 12.058, 15.078], [-11.034, 10.4, 14.24], [-9.73, 16.392, 15.275], [-7.502, 14.252, 15.165], [-17.54, 12.258, 15.219], [-15.613, 18.575, 14.251], [-13.779, 16.263, 15.231], [-11.669, 16.267, 17.098], [-9.581, 14.197, 17.089], [-7.596, 12.208, 17.105], [-17.459, 18.366, 17.093], [-15.548, 16.282, 17.22], [-13.618, 14.162, 17.026], [-11.579, 12.142, 17.112], [-9.629, 10.166, 17.113], [-7.652, 8.104, 17.109], [-17.5, 14.267, 17.061], [-15.537, 12.172, 17.055], [-13.569, 10.109, 17.053], [-11.582, 14.238, 19.116], [-9.602, 12.18, 19.116], [-7.622, 10.123, 19.116], [-17.522, 16.296, 19.116], [-15.542, 14.238, 19.116], [-13.562, 12.18, 19.116], [-11.582, 10.123, 19.116], [-9.602, 16.296, 19.116], [-7.622, 14.238, 19.116], [-17.522, 12.18, 19.116], [-15.542, 18.354, 19.116], [-13.562, 16.296, 19.116], [-11.582, 16.296, 21.11], [-9.602, 14.238, 21.11], [-7.622, 12.18, 21.11], [-17.522, 18.354, 21.11], [-15.542, 16.296, 21.11], [-13.562, 14.238, 21.11], [-11.582, 12.18, 21.11], [-9.602, 10.123, 21.11], [-7.622, 8.065, 21.11], [-17.522, 14.238, 21.11], [-15.542, 12.18, 21.11], [-13.562, 10.123, 21.11]]}, "structure_relaxed_by_DFT": {"cell_angstrom": [[0.0, 8.231, 0.0], [-11.88, 4.115, 0.0], [0.0, 0.0, 26.61]], "elements": ["Al", "Al", "Al", "Al", "Al", "O", "O", "O", "O", "O", "O", "O", "O", "O", "O", "O", "O", "O", "O", "O", "Al", "Al", "Al", "Al", "Al", "Al", "Al", "Al", "Al", "Al", "O", "O", "O", "O", "O", "O", "O", "O", "O", "O", "O", "O", "O", "O", "O", "Al", "Al", "Al", "Al", "Al", "Al", "Al", "Al", "Al", "Al", "O", "O", "O", "O", "O", "O", "O", "O", "O", "O", "O", "O", "O", "O", "O", "Al", "Al", "Al", "Al", "Al", "Al", "Al", "Al", "Al", "Al", "O", "O", "O", "O", "O", "O", "O", "O", "O", "O", "O", "O", "O", "O", "O", "Al", "Al", "Al", "Al", "Al", "Al", "Al", "Al", "Al", "Al", "Al", "Al", "Al", "Al", "Al", "Al", "Al", "Al", "Al", "Al", "Al", "Al", "Al", "Al", "Al", "Al", "Al", "Al", "Al", "Al", "Al", "Al", "Al", "Al", "Al", "Al", "Al", "Al", "Al", "Al", "Al", "Al", "Al", "Al", "Al", "Al", "Al", "Al", "Al", "Al", "Al", "Al", "Al"], "positions_angstrom": [[-7.13, 6.857, 5.5], [-9.506, 10.972, 5.5], [-0.002, 2.741, 5.5], [-2.378, 6.857, 5.5], [-4.754, 2.741, 5.5], [-3.252, 5.422, 5.658], [-5.628, 9.538, 5.658], [-8.004, 5.422, 5.658], [-10.38, 9.538, 5.658], [-0.876, 1.307, 5.658], [-5.45, 6.817, 5.659], [-7.826, 10.933, 5.659], [-10.203, 6.817, 5.659], [-0.698, 6.817, 5.659], [-3.074, 2.702, 5.659], [-5.559, 4.216, 5.658], [-7.935, 8.332, 5.658], [-10.311, 4.216, 5.658], [-0.807, 4.216, 5.658], [-3.183, 8.332, 5.658], [-7.13, 4.114, 6.536], [-9.506, 8.229, 6.536], [-0.002, 8.229, 6.536], [-2.378, 4.114, 6.536], [-4.754, 8.229, 6.536], [-4.754, 5.486, 6.803], [-7.13, 9.601, 6.803], [-9.506, 5.486, 6.803], [-0.002, 5.486, 6.803], [-2.378, 1.37, 6.803], [-3.855, 4.111, 7.804], [-6.231, 8.226, 7.804], [-8.607, 4.111, 7.804], [-10.983, 8.226, 7.804], [-1.479, 8.226, 7.804], [-8.763, 6.952, 7.804], [-11.139, 11.067, 7.804], [-1.635, 2.836, 7.804], [-4.011, 6.952, 7.804], [-6.387, 2.836, 7.804], [-6.394, 5.396, 7.804], [-8.77, 9.512, 7.804], [-11.146, 5.396, 7.804], [-1.641, 5.396, 7.804], [-4.017, 9.512, 7.804], [-7.128, 6.859, 8.661], [-9.504, 10.974, 8.661], [0.0, 2.744, 8.661], [-2.376, 6.859, 8.661], [-4.752, 2.744, 8.661], [-7.128, 4.108, 9.137], [-9.5, 8.242, 9.135], [0.016, 0.001, 9.138], [-2.382, 4.112, 9.133], [-4.761, 8.23, 9.137], [-5.632, 6.839, 9.984], [-8.043, 10.989, 10.006], [-10.412, 6.865, 9.955], [-0.886, 6.86, 9.983], [-3.276, 2.71, 9.999], [-7.854, 8.133, 9.954], [-10.228, 4.014, 10.053], [-0.74, 4.016, 9.958], [-3.143, 8.138, 10.043], [-5.468, 4.004, 9.95], [-7.874, 5.567, 9.983], [-10.264, 9.736, 10.0], [-0.721, 1.476, 9.948], [-3.123, 5.612, 9.994], [-5.46, 9.694, 10.012], [-4.77, 5.44, 10.913], [-7.136, 9.603, 10.975], [-9.51, 5.537, 10.926], [-0.021, 5.45, 10.918], [-2.308, 1.377, 10.911], [-7.133, 6.841, 11.232], [-9.485, 10.975, 11.277], [0.023, 2.76, 11.237], [-2.351, 6.866, 11.248], [-4.745, 2.75, 11.246], [-6.225, 5.53, 12.079], [-8.651, 9.636, 12.112], [-10.991, 5.533, 12.082], [-1.48, 5.547, 12.085], [-3.892, 1.468, 12.376], [-3.987, 4.173, 12.075], [-6.437, 8.265, 12.059], [-8.749, 4.142, 12.331], [-11.148, 8.303, 12.078], [-1.661, 8.298, 12.061], [-3.896, 6.765, 12.359], [-6.319, 2.658, 12.088], [-8.713, 6.756, 12.082], [-11.055, 10.936, 12.383], [-1.568, 2.636, 12.078], [-6.966, 4.114, 12.742], [-9.492, 8.203, 12.627], [-0.081, 8.374, 12.733], [-2.313, 4.112, 12.592], [-4.866, 8.233, 12.682], [-11.505, 14.033, 15.149], [-9.284, 12.635, 14.116], [-7.687, 10.346, 15.084], [-17.319, 16.29, 15.179], [-15.332, 14.116, 14.218], [-13.478, 12.046, 15.1], [-11.0, 10.413, 14.223], [-9.684, 16.365, 15.263], [-7.503, 14.284, 15.167], [-17.454, 12.279, 15.237], [-15.645, 18.539, 14.189], [-13.888, 16.347, 15.228], [-11.67, 16.277, 17.067], [-9.584, 14.218, 17.122], [-7.61, 12.218, 17.129], [-17.474, 18.378, 17.109], [-15.567, 16.295, 17.242], [-13.602, 14.202, 17.045], [-11.58, 12.143, 17.14], [-9.634, 10.145, 17.114], [-7.634, 8.11, 17.106], [-17.511, 14.258, 17.109], [-15.519, 12.184, 17.1], [-13.572, 10.113, 17.102], [-11.588, 14.24, 19.111], [-9.608, 12.182, 19.111], [-7.628, 10.125, 19.111], [-17.528, 16.298, 19.111], [-15.548, 14.24, 19.111], [-13.568, 12.182, 19.111], [-11.588, 10.125, 19.111], [-9.608, 16.298, 19.111], [-7.628, 14.24, 19.111], [-17.528, 12.182, 19.111], [-15.548, 18.355, 19.111], [-13.568, 16.298, 19.111], [-11.588, 16.298, 21.106], [-9.608, 14.24, 21.106], [-7.628, 12.182, 21.106], [-17.528, 18.356, 21.106], [-15.548, 16.298, 21.106], [-13.568, 14.24, 21.106], [-11.588, 12.182, 21.106], [-9.608, 10.125, 21.106], [-7.628, 8.067, 21.106], [-17.528, 14.24, 21.106], [-15.548, 12.182, 21.106], [-13.568, 10.125, 21.106]]}, "notes_on_the_results": {"warnings": ["The ceramic's top, from which the height is taken, is at its highest Al, and 0.46 Å above the bare face's. Of the atoms in its outer 1 Å, 5 of 5 Al have risen by 0.31 to 0.46 Å and 4 of 15 O have risen by 0.20 to 0.25 Å. The rest have kept their heights within 0.1 Å."]}, "run_times": ["search of a film's placings with PET-MAD (148 atoms): 156 s on 16 vCPUs (Intel Xeon).", "r²SCAN+rVV10 relaxation of a slab, 5 runs (48 to 148 atoms): 19 to 416 s each on 16 vCPUs (AMD EPYC, Intel Xeon).", "r²SCAN+rVV10 levels of a slab (148 atoms): 51 s on 16 vCPUs (AMD EPYC)."]}